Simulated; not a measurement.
{"step": "CHCCH(CH)O* → CHCHO* + CHC*", "face": "Ir(100)", "about": "Part of a network of reactions for the thermal atomic layer deposition of Ir on itself. The slab was cut from the crystal at rev-vdW-DF2's lattice (a = 3.859 Å), and is 7.7 Å thick, with its lowest 60% of atoms held. In rev-vdW-DF2 its surface energy is 22% above that of the lowest face that was tried, (111). In rev-vdW-DF2's tests of this slab with Cl, CO and an adatom, a finer k-mesh than the energies' moved an energy of adsorption by up to 0.009 eV (0.5%), a wider cell (where the site was the same) by 0.02 eV (0.9%), and more held layers by 0.06 eV (3.3%), where the percentages are of those energies' mean size. This face is as it was cut. A real clean Ir(100) takes on a denser, nearly hexagonal top layer, which many adsorbates undo, and which wasn't calculated.", "method": "Plane-wave PAW DFT in our DFT code. rev-vdW-DF2 made the structures and vibrations, from starts that learned potentials proposed, and r²SCAN+rVV10, optB88-vdW and RPBE are single points on those structures. optB88-vdW is close kin to rev-vdW-DF2, so their agreement shows little, and RPBE has no dispersion, so it binds large fragments too weakly. A star marks what is adsorbed. Each fragment is alone in its cell on a clean face, where a film that grows is crowded and rough. Energies are electronic, with no zero-point energy unless they say so. The slab is Ir80, with its lowest 48 atoms held, in a cell of 1.19 nm² by 25 Å, with a dipole correction. Its k-mesh is 2×2 shifted for structures and 3×3 shifted for energies, which are extrapolated from a Gaussian smearing of 0.2 eV. Each energy had a search for lower electronic states. rev-vdW-DF2's also tested for a magnet, and the other methods have spin only where it found one. Wavenumbers are with the slab held still, so by the reduced mass the stretch of a bond to one of its atoms is too low, by up to about half where that atom is much the lighter. Reactants and products are each at their lowest found, and apart, from runs that aren't among those timed here. Atoms count as bonded within 1.22 times the sum of their covalent radii plus 0.1 Å, and hollows of different stacking aren't told apart.", "search": "The learned potential PET-MAD began 18 scans and 40 guesses with the bonds half made, and refined the lowest, which it also tried at 24 other places. Another learned potential climbed from 32 copies of the lowest tops. DFT tried 2 of the lowest paths, and a lower one may exist. Moves between sites and conformers are taken to be faster than the step. One calculator jumped between all these structures, which is the likely cause of any warning on its trajectory's energy.", "known_errors": ["Against 15 barriers of small molecules on Ru, Rh, Ir and NiAl, derived from measurements (three are those of functionals that match molecular beams, one of them RPBE), the mean absolute error was 0.41 eV (46% of the mean size) in rev-vdW-DF2, 0.50 (55%) in r²SCAN+rVV10, 0.35 (39%) in optB88-vdW and 0.16 (18%) in RPBE. On average rev-vdW-DF2 put the 7 from the gas 0.56 eV (77%) too low, the 5 splittings on the surface 0.29 eV (31%) too low and the 3 recombinations 0.28 eV (22%) too high. In rev-vdW-DF2, 29 differences between them of over 0.2 eV (0.87 on average) were 58% off, and 86% had the right sign. So rev-vdW-DF2 missed our pass mark (0.2 eV and 25%, with differences under 50% off and 85% right in sign). RPBE met it. Trends between faces are barely tested. No measured case had a halogen, a precursor or a large ligand, or was on Mo or a silicide.", "A random 162 steps were searched again on PET-MAD alone, about three times as hard and from another seed. In rev-vdW-DF2 its top was over 0.1 eV lower (about 14% of a typical barrier) in 24, and that much higher in 11. Only 10 of the lower ones were converged saddles that lead to the products, and those were at most 0.5 eV lower.", "As a test of the program alone, VASP made r²SCAN+rVV10 single points on the same structures for 1099 steps of smaller fragments without spin. Its barriers differed from our DFT code's by a mean 0.004 eV (0.6% of their mean size), and by at most 0.03."], "outcome": "The top is a saddle that was converged on DFT's forces, with a negative curvature along its mode. DFT relaxations from its two sides gave the structures before and after it. Those could stop at 0.05 eV/Å, so either may be a shelf and no true minimum.", "top_above_the_reactants_eV": {"rev-vdW-DF2": 0.67, "r²SCAN+rVV10": 0.76, "optB88-vdW": 0.64, "RPBE": 0.57, "range": "0.19 eV, 29% of their mean size (0.12 eV without RPBE)"}, "reaction_energy_eV": {"rev-vdW-DF2": -0.73, "r²SCAN+rVV10": -0.88, "optB88-vdW": -0.74, "RPBE": -0.77, "range": "0.15 eV, 19% of their mean size (0.15 eV without RPBE)", "signs": "agree"}, "rates": {"about": "By transition-state theory, at kT/h over the highest in free energy of the top and the two sides, with no tunnelling, diffusion or count of equivalent paths. Where two fragments meet, a constant is per site, and is to be multiplied by both coverages. The adsorbate's atoms vibrate harmonically on a rigid slab, with imaginary modes and those under 50 cm⁻¹ raised to that, which understates the entropy of what is loosely bound.", "°C": [200, 300, 400], "forward": {"rev-vdW-DF2_zero_point_change_to_the_top_eV": -0.08, "rev-vdW-DF2_prefactor_over_the_top_at_300_°C_per_s": "2.1e+13", "log10_rate_constant_per_s": {"rev-vdW-DF2": [6.8, 8.0, 8.9], "r²SCAN+rVV10": [6.0, 7.3, 8.3], "optB88-vdW": [7.2, 8.4, 9.2], "RPBE": [7.9, 8.9, 9.6], "range": [1.9, 1.6, 1.3], "range_without_RPBE": [1.2, 1.1, 0.9]}}, "backward": {"rev-vdW-DF2_zero_point_change_to_the_top_eV": -0.03, "rev-vdW-DF2_prefactor_over_the_top_at_300_°C_per_s": "4.1e+12", "log10_rate_constant_per_s": {"rev-vdW-DF2": [-2.1, 0.5, 2.3], "r²SCAN+rVV10": [-4.5, -1.5, 0.6], "optB88-vdW": [-1.8, 0.7, 2.5], "RPBE": [-1.5, 1.0, 2.7], "range": [3.0, 2.5, 2.1], "range_without_RPBE": [2.7, 2.2, 1.9]}}}, "in_rev-vdW-DF2": {"apart": {"CHCCH(CH)O*": "C to 2 Ir (×3); O to 2 Ir", "CHCHO*": "C to 2 Ir; C to 1 Ir; O to 2 Ir", "CHC*": "C to 2 Ir (×2)"}, "along_the_path": {"before": {"eV_against_the_top_on_the_structures_mesh": -0.31, "parting_C3–C4_Å": 1.57, "bonded": "C to 2 Ir (×3); O to 1 Ir"}, "top": {"eV_against_the_top_on_the_structures_mesh": 0.0, "parting_C3–C4_Å": 2.01, "bonded": "C to 2 Ir (×3); O to 1 Ir"}, "after": {"eV_against_the_top_on_the_structures_mesh": -0.95, "parting_C3–C4_Å": 3.23, "bonded": "C to 2 Ir (×2); C to 4 Ir; O to 1 Ir"}}, "at_the_top": {"bonds_to_the_slab_Å": {"C1–Ir(s)": [2.15, 2.15], "C3–Ir(s)": [1.97, 2.09], "C6–Ir(s)": [2.04, 2.1], "O8–Ir(s)": [2.06]}, "own_bonds_Å": {"C1–H2": 1.1, "C1–C3": 1.44, "C4–H5": 1.1, "C4–C6": 1.5, "C6–H7": 1.1, "C4–O8": 1.32}, "bader_charge_e": -0.87, "bader_charges_e": {"C1": -0.24, "H2": 0.09, "C3": -0.3, "C4": 0.71, "H5": 0.07, "C6": -0.24, "H7": 0.06, "O8": -1.02}, "work_function_eV": {"clean": 5.81, "with_it": 5.28}, "d_band_centre_of_the_bonded_atoms_when_clean_eV": -2.02, "largest_move_of_a_slab_atom_Å": 0.19, "wavenumbers_cm-1": "435i 177 213 305 337 366 402 470 488 525 538 667 713 752 873 936 1029 1068 1129 1216 1288 2945 2979 2999", "structure_Å": "C1 0.00 0.00 1.56; H2 -0.05 -0.50 2.54; C3 0.13 1.43 1.41; C4 -0.01 3.20 2.33; H5 -0.02 2.90 3.39; C6 -1.33 3.43 1.66; H7 -2.19 3.40 2.35; O8 1.01 3.98 2.04; Ir(s) 1.33 -0.80 0.06; Ir(s) -1.36 -0.76 0.08; Ir(s) 1.42 1.88 -0.02; Ir(s) -1.46 1.96 0.16; Ir(s) -1.42 4.67 0.05; Ir(s) 1.35 4.65 0.12"}}, "run_times": ["a search for a fragment's poses with the learned potential PET-MAD (88 atoms): 688 s on 16 vCPUs (AMD EPYC).", "a search for a step's saddles with the learned potential PET-MAD (88 atoms): 1,692 s on 16 vCPUs (AMD EPYC).", "rev-vdW-DF2 search for a saddle and its ends in our DFT code, with the learned potential PET-MAD choosing the steps (88 atoms): 714 s on 16 vCPUs (AMD EPYC).", "rev-vdW-DF2 relaxation of a slab in our DFT code (80 atoms): 58 s on 16 vCPUs (Intel Xeon).", "rev-vdW-DF2 single point on a slab in our DFT code, with a search for lower electronic states, 3 runs (80 to 88 atoms): 29 to 690 s each on 16 vCPUs (AMD EPYC, Intel Xeon).", "r²SCAN+rVV10 single point on a slab in our DFT code, with a search for lower electronic states, 2 runs (80 to 88 atoms): 193 to 300 s each on 16 vCPUs (AMD EPYC, Intel Xeon).", "optB88-vdW single point on a slab in our DFT code, with a search for lower electronic states, 2 runs (80 to 88 atoms): 49 to 79 s each on 16 vCPUs (AMD EPYC).", "RPBE single point on a slab in our DFT code, with a search for lower electronic states, 2 runs (80 to 88 atoms): 56 to 68 s each on 16 vCPUs (AMD EPYC).", "searches for saddles and their ends with a learned potential, and not DFT (88 atoms): 16 s on one shared H100.", "rev-vdW-DF2 force constants of an adsorbate by finite differences in our DFT code, 2 runs (88 atoms): 494 to 680 s each on 16 vCPUs (AMD EPYC)."]}